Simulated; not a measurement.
{"formula": "HfPd2Au4", "space_group": "C2/m", "property": "Mössbauer parameters", "of": {"nucleus": "197Au"}, "method": {"name": "r²SCAN", "program": "dft", "known_error": "Those of linear gold(I) were 11 to 38% too small, and those of square-planar gold(III) up to 1.9 mm/s off, most of all where the measured one is near zero."}, "notes": ["Spin–orbit coupling is left out, which can move the gradients at and beside Hf and Au. In our tests it moved some heavy elements' by next to nothing, and Bi's in Bi₂Se₃ by over half.", "Where the asymmetry is near 1, the signs and Vzz's axis say little."], "structure": {"cell": {"a": 8.183, "b": 7.944, "c": 3.915, "beta": 91.58}, "sites": [["Hf", "2a", 0, 0, 0], ["Pd", "4i", 0.2399, 0, 0.5022], ["Au", "4e", 0.25, 0.25, 0], ["Au", "4h", 0, 0.2682, 0.5]], "relaxed_in": "r²SCAN", "starting_structure": "a calculated one from the Alexandria database"}, "values": {"sites": {"Au1": {"isomer_shift_mm_per_s": null, "quadrupole_splitting_mm_per_s": -1.49, "Vzz_1e21_V_per_m2": -12.5, "asymmetry": 0.87, "Vzz_axis": "at 44° to its shortest bond (to Pd)"}, "Au2": {"isomer_shift_mm_per_s": null, "quadrupole_splitting_mm_per_s": -1.68, "Vzz_1e21_V_per_m2": -15.9, "asymmetry": 0.06, "Vzz_axis": "at 39° to its shortest bond (to Au)"}}}, "ground_state": {"method": "r²SCAN", "program": "dft", "energy_above_hull_meV_per_atom": 71, "magnetic_order": "none"}, "notes_on_the_results": {"notes": ["The parameters are for atoms at rest. Velocities are for the γ ray of 77.3 keV. The splitting has the sign of eQVzz, for the ground level's tabulated quadrupole moment Q of +547 mb (Stone, IAEA, INDC(NDS)-0833, 2021). A site's number counts its element's sites in the structure's order.", "At Au1 the isomer shift comes out as +2.35 mm/s.", "At Au2 the isomer shift comes out as +2.18 mm/s.", "By Löwdin's projections in the DFT code, Au1's d orbitals hold 9.65 electrons, and dxy + dx²−y² − (dxz + dyz)/2 − dz² is −0.01, with z along the axis of Vzz; Au2's d orbitals hold 9.64 electrons, and dxy + dx²−y² − (dxz + dyz)/2 − dz² is −0.01, with z along the axis of Vzz. These counts move charge from anions to cations, so they compare only between sites with like neighbours, and to about 0.03 electron. A positive imbalance makes Vzz more positive, but uneven p orbitals, which aren't counted, often outweigh it.", "The isomer shift is against a source in Pt, from the density at the nucleus by a straight line that is fitted to the measured shifts of 12 sites. It misses those by nearly a fifth of their range, so the shift isn't given as a value.", "The remaining notes are on the crystal's structure and ground state.", "Another structure of this formula, one built by analogy with a form of Pd₂CuAu₄, in space group C2/m too but with its atoms arranged differently, lies 64 meV per atom below the crystal."]}, "run_times": {"this_property": ["r²SCAN single point with electric field gradients (7 atoms, 3,168 k-points): 43 s on 16 vCPUs (Intel Xeon).", "r²SCAN single point with electric field gradients on a coarser k-mesh as a check (7 atoms, 1,408 k-points): 79 s on 4 vCPUs (Intel Xeon).", "r²SCAN single point (7 atoms, 700 k-points): 18 s on 16 vCPUs (Intel Xeon).", "Together these used 22 vCPU-minutes."]}}